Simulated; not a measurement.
{"material": "amorphous Sn₈₀In₂₀ oxide", "family": "amorphous oxide semiconductors", "design": {"base": "Sn", "second": "In", "second_percent": 20, "third": null, "third_percent": 0, "fourth": null, "fourth_percent": 0}, "nominal_atomic_percent": {"In": 6.9, "O": 65.52, "Sn": 27.59}, "method": "One cell of this glass, which learned potentials quenched from the melt and DFT then relaxed. One cell's values scatter about the glass's. Springs kept the hot anions from pairing. So fast a quench leaves more disorder than a real glass has, and the composition may really crystallise or unmix. VASP then calculated the cells in r²SCAN+rVV10 at one k-point, without spin. A cell counts as relaxed if no force is over 0.15 eV/Å. A learned potential proposes how the ions follow a strain or a field, and directions in which it slides are pinned. That can leave one cell's modulus a fifth too high. The moduli are Voigt's averages, an upper bound. Neighbours are counted within 1.32 times the cation's usual distance to its three nearest anions, and their means are over the cations. The mean bond length averages each kind of bond's median. The formation energy is from the elements' crystals and molecules, whose runs had their own cutoff and k-meshes, with no correction. The electrons' responses are plain r²SCAN's. ε∞ is from our DFT code, by perturbation theory on a 3×3×3 mesh, with the cells as VASP had relaxed them. The ions' part of κ is VASP's, with Born charges from a finite field at one k-point. The spectrum is VASP's, of independent electrons on a 3×3×3 mesh, with the empty bands raised by HSE06's shift. Tauc's line is fitted where α is 30,000 to 200,000 per cm, and no gap is given where it ends well below the cells' lowest transitions. The index is at 633 nm, from our DFT code's ε∞, with that spectrum's dispersion.", "check_against_measurements": {"summary": "Against measurements on dense films and bulk glasses of oxides and oxynitrides, this method's mean error, and its root-mean-square error in a change, were: density 1% low and 5% (45 cases); Young's modulus 18% low and 21% (29 cases); index 1% high and 3% (34 cases); dielectric constant κ 3% low and 37% (76 cases); Tauc gap 13% low and 23% (31 cases, and 1 with no value). Over amorphous materials of all sorts, they were 1% high and 2% for 50 bond lengths, and 1% high and 13% for 53 coordination numbers. No formation energy or thermal conductivity was compared. Those cases had ε∞ from VASP's finite field at one k-point, so the index and κ with our DFT code's ε∞ haven't been compared with measurements.", "properties": {"density": {"bar": "met", "least_change_taken_as_resolved": "12%"}, "Young's modulus": {"bar": "missed, with an error in a change of 21% (23% among films), against a bar of 11% and 64% for predicting no change", "least_change_taken_as_resolved": "26%"}, "refractive index": {"bar": "missed, with an error in a change of 4.1% among films, against a bar of 3.5% and 19% for predicting no change", "least_change_taken_as_resolved": "7%"}, "dielectric constant κ": {"bar": "missed, with an error in a change of 37% (45% among films), against a bar of 15% and 90% for predicting no change", "least_change_taken_as_resolved": "57%"}, "mean bond length": {"bar": "missed, with an error in a change of 2.7% among films, against a bar of 2% and 22% for predicting no change", "least_change_taken_as_resolved": "4%"}, "mean coordination number": {"bar": "missed, with an error in a change of 13% (15% among films), against a bar of 10% and 69% for predicting no change", "least_change_taken_as_resolved": "17%"}}}, "atoms_in_the_cell": {"In": 6, "O": 63, "Sn": 27}, "density_g_per_cm3": 6.881, "youngs_modulus_gpa": 144.375, "mean_coordination": 6.121, "mean_bond_length_angstrom": 2.093, "formation_energy_ev_per_atom": -1.757, "static_dielectric_constant": 15.412, "refractive_index": 2.193, "bulk_modulus_gpa": 123.359, "shear_modulus_gpa": 55.319, "electronic_dielectric_constant": 4.521, "hse06_gap_between_levels_at_gamma_ev": 2.067, "failures": [], "structure_from_the_learned_potential": {"cubic_cell_side_angstrom": 10.565, "positions_angstrom": {"In": [[0.301, 8.047, 7.237], [2.346, 5.098, 5.549], [3.911, 6.984, 2.258], [8.954, 3.619, 5.121], [2.355, 10.212, 9.119], [9.494, 6.795, 4.308]], "O": [[8.519, 5.037, 9.539], [9.425, 0.918, 0.154], [2.256, 4.542, 8.858], [6.981, 2.887, 5.481], [6.163, 10.282, 2.065], [1.816, 2.065, 10.315], [1.536, 0.817, 5.357], [0.425, 9.859, 3.144], [8.557, 7.142, 6.443], [2.507, 1.34, 7.746], [3.898, 3.576, 5.941], [5.252, 1.402, 6.905], [8.693, 9.993, 6.24], [0.232, 5.118, 4.672], [8.366, 8.41, 3.348], [6.096, 4.771, 8.63], [0.322, 4.508, 0.79], [6.331, 2.984, 2.73], [1.294, 6.159, 7.012], [8.781, 1.0, 3.055], [7.946, 6.449, 1.411], [4.053, 6.921, 8.527], [7.956, 9.555, 0.498], [6.224, 4.675, 0.582], [0.864, 2.326, 2.147], [10.123, 8.086, 0.548], [5.498, 8.104, 3.401], [1.571, 8.305, 8.965], [9.241, 8.464, 8.542], [3.67, 2.723, 1.467], [9.193, 4.621, 6.924], [6.502, 1.538, 10.475], [5.412, 7.602, 0.806], [3.168, 10.285, 2.815], [6.815, 0.056, 4.767], [9.156, 3.948, 3.093], [3.927, 9.95, 5.326], [10.514, 8.498, 5.146], [6.319, 5.331, 6.311], [2.411, 7.332, 0.835], [8.434, 3.064, 0.844], [0.253, 6.124, 9.309], [7.002, 10.479, 8.142], [1.131, 3.389, 6.465], [10.324, 2.831, 8.785], [9.413, 1.765, 5.988], [4.727, 2.725, 8.976], [1.266, 10.061, 0.58], [3.909, 6.661, 5.529], [7.585, 5.811, 4.038], [5.086, 5.429, 3.188], [4.275, 9.677, 8.255], [4.259, 1.71, 4.115], [5.973, 8.166, 6.231], [0.3, 10.558, 8.391], [2.302, 7.827, 3.426], [2.583, 4.422, 3.505], [0.041, 6.454, 2.382], [7.288, 2.632, 8.002], [3.812, 0.402, 10.453], [6.89, 7.273, 8.761], [2.144, 8.773, 6.475], [3.774, 5.362, 0.131]], "Sn": [[0.521, 1.572, 7.144], [0.384, 4.57, 7.942], [7.417, 1.117, 6.412], [7.584, 8.704, 7.384], [5.851, 6.597, 4.829], [3.421, 1.457, 5.967], [1.901, 9.491, 4.583], [2.456, 1.0, 1.446], [9.125, 10.023, 4.237], [0.626, 4.344, 2.821], [9.651, 6.124, 0.382], [5.122, 10.359, 3.752], [2.303, 6.528, 9.514], [5.488, 6.259, 9.9], [7.023, 8.346, 1.817], [3.313, 3.432, 10.14], [4.434, 3.47, 3.173], [7.366, 4.628, 2.317], [10.462, 2.593, 0.264], [1.031, 8.354, 1.876], [7.716, 0.944, 1.4], [7.777, 5.741, 7.716], [7.16, 3.397, 9.856], [4.031, 8.235, 6.882], [5.283, 0.7, 9.035], [9.813, 9.702, 9.984], [5.643, 3.507, 6.983]]}}, "structure_relaxed_by_dft": {"cubic_cell_side_angstrom": 10.576, "positions_angstrom": {"In": [[0.299, 8.051, 7.247], [2.351, 5.109, 5.547], [3.914, 6.999, 2.265], [8.962, 3.608, 5.123], [2.36, 10.218, 9.132], [9.505, 6.803, 4.313]], "O": [[8.53, 5.048, 9.544], [9.436, 0.923, 0.156], [2.253, 4.546, 8.87], [6.988, 2.886, 5.485], [6.176, 10.304, 2.073], [1.816, 2.059, 10.321], [1.54, 0.816, 5.36], [0.425, 9.866, 3.155], [8.563, 7.148, 6.456], [2.513, 1.332, 7.755], [3.902, 3.586, 5.947], [5.256, 1.408, 6.914], [8.698, 10.001, 6.254], [0.246, 5.122, 4.675], [8.377, 8.431, 3.352], [6.096, 4.769, 8.636], [0.322, 4.519, 0.785], [6.338, 2.992, 2.739], [1.3, 6.167, 7.016], [8.784, 1.0, 3.055], [7.957, 6.461, 1.409], [4.054, 6.932, 8.545], [7.962, 9.569, 0.498], [6.241, 4.677, 0.58], [0.874, 2.34, 2.152], [10.129, 8.099, 0.55], [5.504, 8.12, 3.41], [1.577, 8.312, 8.975], [9.247, 8.479, 8.558], [3.681, 2.723, 1.466], [9.202, 4.624, 6.924], [6.512, 1.548, 10.479], [5.424, 7.598, 0.817], [3.176, 10.298, 2.817], [6.811, 0.054, 4.787], [9.171, 3.966, 3.094], [3.933, 9.963, 5.337], [10.522, 8.503, 5.158], [6.328, 5.333, 6.312], [2.399, 7.32, 0.842], [8.446, 3.073, 0.847], [0.249, 6.137, 9.312], [7.002, 10.491, 8.156], [1.136, 3.389, 6.469], [10.341, 2.837, 8.793], [9.429, 1.753, 5.988], [4.721, 2.722, 8.986], [1.27, 10.068, 0.593], [3.917, 6.66, 5.54], [7.589, 5.828, 4.033], [5.088, 5.441, 3.192], [4.284, 9.686, 8.265], [4.265, 1.718, 4.117], [5.98, 8.165, 6.246], [0.298, 10.566, 8.403], [2.312, 7.843, 3.431], [2.593, 4.438, 3.489], [0.042, 6.464, 2.386], [7.303, 2.639, 8.005], [3.826, 0.389, 10.477], [6.897, 7.276, 8.777], [2.145, 8.777, 6.481], [3.783, 5.36, 0.134]], "Sn": [[0.524, 1.572, 7.158], [0.383, 4.577, 7.944], [7.419, 1.116, 6.425], [7.587, 8.713, 7.403], [5.857, 6.608, 4.835], [3.427, 1.462, 5.973], [1.905, 9.501, 4.592], [2.462, 0.999, 1.445], [9.137, 10.043, 4.25], [0.631, 4.359, 2.82], [9.66, 6.139, 0.373], [5.126, 10.372, 3.756], [2.301, 6.534, 9.523], [5.493, 6.259, 9.91], [7.031, 8.361, 1.822], [3.311, 3.434, 10.149], [4.44, 3.478, 3.171], [7.378, 4.632, 2.315], [10.476, 2.599, 0.265], [1.027, 8.362, 1.883], [7.72, 0.951, 1.399], [7.783, 5.744, 7.72], [7.177, 3.403, 9.861], [4.035, 8.24, 6.894], [5.28, 0.703, 9.045], [9.824, 9.716, 10.0], [5.65, 3.511, 6.984]]}}, "run_times": ["melt and quench on the learned potential PET-MAD-S 1.6, 6 runs (96 to 104 atoms): 1,896 to 4,883 s each on 16 vCPUs (AMD EPYC, Intel Xeon).", "r²SCAN response to a field in our DFT code, 4 runs (96 to 104 atoms): 28 to 31 s each on one H100."]}